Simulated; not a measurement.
{"formula": "Mg(BF4)F", "space_group": "C2/c", "property": "Bader charges", "method": {"name": "r²SCAN, with Bader's analysis of the density", "program": "our DFT code", "known_error": "In our tests on over 100 crystals, our DFT code's and VASP's mean charges of an element differed by 0.01 e in the median, and by about 0.3 e at most, in perchlorates, where our DFT code's match a calculation with all the electrons."}, "notes": ["A Bader charge is not an oxidation state: in a salt it's usually smaller, and in an alloy it also counts how the atoms share the space.", "Our own script averages the atoms' charges, and gives any maximum of the density on a bond between two like atoms of a non-metal or metalloid to those atoms.", "The remaining notes are on the crystal's structure and ground state.", "The gap of a halide in r²SCAN is typically 25 to 35% too narrow, by our tests."], "values": {"mean_charges_e": {"Mg": 1.81, "B": 2.53, "F": -0.87}, "mean_basin_volumes_Å3": {"Mg": 4.5, "B": 1.0, "F": 15.1}}, "structure": {"cell": {"a": 7.327, "b": 7.101, "c": 7.19, "beta": 119.55}, "sites": [["Mg", "4a", 0, 0, 0], ["B", "4e", 0, 0.3886, 0.25], ["F", "4e", 0, 0.9233, 0.25], ["F", "8f", -0.0049, 0.2749, 0.0875], ["F", "8f", 0.1786, 0.5019, 0.3365]], "relaxed_in": "r²SCAN", "starting_structure": "a calculated one from the Alexandria database"}, "ground_state": {"method": "r²SCAN", "program": "our DFT code", "energy_above_hull_meV_per_atom": 16, "magnetic_order": "none"}, "run_times": {"this_property": ["Our DFT code, r²SCAN single point with Bader charges (14 atoms, 243 k-points): 13 s on 4 vCPUs (AMD EPYC)."]}}